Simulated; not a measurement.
{"formula": "Sr2InN", "space_group": "P2_1/m", "property": "magnetic ground state among collinear orders", "method": {"name": "r²SCAN+rVV10", "program": "dft", "known_error": "On metals with no moment on V to Ni or in an f shell in our tests, it told rightly whether a magnet has a net moment or is an antiferromagnet in 4 of 7, gave moments to 7 of 18 that have no magnetic order, and made weak magnets' moments several times too large. Its competing phases and elements may have used any of our builds. Put on one zero, their energies agreed within 0.13 meV per atom in nine of ten, but about one magnetic run in fifty ended in another state."}, "notes": ["The moments are spins alone, and a site's is that within a sphere whose radius is about 0.4 of its atom's shortest bond."], "caution": "Some of these results are doubtful; see the notes after them.", "structure": {"cell": {"a": 6.493, "b": 3.825, "c": 9.226, "beta": 108.33}, "sites": [["Sr", "2e", 0.007, 0.25, 0.3381], ["Sr", "2e", 0.4794, 0.25, 0.6502], ["In", "2e", 0.3183, 0.25, 1.0023], ["N", "2e", 0.7571, 0.25, 0.5084]], "relaxed_in": "r²SCAN+rVV10", "starting_structure": "a calculated one from the Alexandria database"}, "values": {"magnetic_order": "antiferromagnetic", "kind_of_order_is_decided_in_this_method": true, "net_moment_μB_per_formula_unit": 0.0, "site_moments_μB": {"In": [0.12, -0.12]}, "list_of_orders": [{"order": "the ground state's order", "energy_meV_per_magnetic_atom": -14.5}, {"order": "no moments", "energy_meV_per_magnetic_atom": 0}]}, "ground_state": {"method": "r²SCAN+rVV10", "program": "dft", "energy_above_hull_meV_per_atom": 81}, "notes_on_the_results": {"notes": ["By their coarse meshes of k-points, the list's energies can be several meV off.", "Another structure of this formula, one built by analogy with a form of Ca₂InN, in space group Cmcm, lies 61 meV per atom below the crystal.", "Spins are opposed in all of the In–In pairs at 3.05 Å and in none at 3.82 Å. The spins form alternating (100) layers, 2.2 to 3.9 Å apart. Only some starts reach its moments, and DFT often gives such a metal moments that the real one lacks, so this one's may not be real.", "This is the lowest state found from seven collinear starts. The list's distances and energies, per In, are from rougher runs with fewer k-points, on the structure relaxed from parallel spins. With the two compared states relaxed and with the full k-points, this state lies 16.1 meV per In below the state without moments."]}}